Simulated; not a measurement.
{"formula": "Ag4BrClF2", "space_group": "Pmmn", "property": "band gap", "method": {"name": "HSE06, without phonons or spin–orbit coupling, but for the values that name the coupling", "program": "dft", "known_error": "In our tests on 80 compounds of Cu or Ag, HSE06 missed the measured gap by 0.35 eV on average, and was usually too narrow."}, "notes": ["Coordinates of k are in the reciprocal axes of the conventional cell."], "structure": {"origin_choice": 2, "cell": {"a": 5.38, "b": 8.185, "c": 7.498}, "sites": [["Ag", "2a", 0.25, 0.25, 0.1269], ["Ag", "2b", 0.25, 0.75, 0.2617], ["Ag", "4e", 0.25, 0.5711, 0.6099], ["Br", "2a", 0.25, 0.25, 0.7593], ["Cl", "2b", 0.25, 0.75, 0.8814], ["F", "4e", 0.25, 0.0351, 0.3368]], "relaxed_in": "r²SCAN", "starting_structure": "a calculated one from the Alexandria database"}, "values": {"band_gap_eV": 1.79, "gap_type": "indirect", "valence_top_at": "zone-boundary point k = (0.5, 0.5, 0.5)", "conduction_bottom_at": "Γ", "least_direct_gap_eV": 2.33, "least_direct_gap_at": "Γ", "band_gap_with_spin_orbit_eV": 1.76}, "ground_state": {"method": "r²SCAN", "program": "dft", "energy_above_hull_meV_per_atom": 40, "band_gap_eV": 0.84, "magnetic_order": "none"}, "notes_on_the_results": {"notes": ["The gap with spin–orbit coupling is HSE06's, less the 0.03 eV that the coupling takes from the gap in r²SCAN on this structure."]}, "run_times": {"this_property": ["HSE06 single point with band energies (16 atoms, 54 k-points, bands at 4 k-points): 1.7 min on 16 vCPUs (Intel Xeon).", "r²SCAN+SOC single point with band energies (16 atoms, 48 k-points, with a search for the band edges over many further k-points): 19 s on 16 vCPUs (Intel Xeon).", "Together these used 33 vCPU-minutes.", "Of these, the runs added for a study of the band edges with spin–orbit coupling (methods run: r²SCAN+SOC) used 5.1 vCPU-minutes.", "A calculation may also rest on runs that weren't added for it."]}}